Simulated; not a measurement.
{"formula": "Pa2ICl8", "space_group": "C2/m", "property": "effective masses", "method": {"name": "r²SCAN+rVV10 without spin–orbit coupling or phonons, as the bare bands' conductivity masses, averaged over each edge's carriers at 300 K", "program": "The DFT code and BoltzTraP2 26.3.1"}, "notes": ["A carrier's mass is the harmonic mean over directions.", "The distance to the next band is the least at one k-point, among the states within 0.1 eV of the edge.", "A density-of-states mass is that of one band with both spins which would hold as many carriers.", "The moments are held in their order, which a real crystal may have lost at 300 K. Another order, even of nearly the same energy, can halve or double a heavy mass.", "Values are capped at 50 mₑ. A heavier mass is only rough, and the interpolation's noise can make it far too light.", "In reality an actinide's 5f bands are much changed by spin–orbit coupling and by correlation, which are left out, so the figures for any edge that is made of them are only a rough guide.", "Coordinates of k are in the reciprocal axes of the conventional cell.", "The remaining notes are on the crystal's structure and ground state.", "Few compounds of Pa have been made, so a missing competing phase is likelier than usual.", "A partly filled 5f shell has several states in r²SCAN, and a calculation can end in one that is up to 0.1 eV per atom above the lowest, with another gap and another ranking of the magnetic orders.", "r²SCAN puts the filled 5f levels of protactinium too high and the empty ones too low, so the real gap may be much wider than r²SCAN's, as it was by 1.5 to 2 eV in our tests of three dioxides.", "With spin–orbit coupling a gap in r²SCAN+rVV10 is usually too narrow, so it needn't be nearer the real one than the gap without.", "r²SCAN+rVV10 can choose the wrong magnetic order, or give one to a crystal that really has none."], "caution": "Some of these results are doubtful; see the notes after them.", "values": {"electron_mass_mₑ": 4.0, "electron_masses_by_direction_mₑ": {"along c": 1.4, "normal to the bc plane": "over 50", "along b": "over 50"}, "electron_density_of_states_mass_mₑ": 6.5, "effective_density_of_conduction_states_at_300_K_per_cm3": 4.1e+20, "conduction_bottom_at": "zone-boundary point k = (0.5, 0.5, −0.5)", "distance_to_the_next_conduction_band_of_its_spin_eV": 0.12, "distance_to_the_conduction_bottom_of_the_other_spin_eV": 0.42, "hole_mass_mₑ": 23, "hole_masses_by_direction_mₑ": {"at 4° from c": 9.7, "at 4° from the normal to the bc plane": 36, "along b": "over 50"}, "hole_density_of_states_mass_mₑ": 11, "effective_density_of_valence_states_at_300_K_per_cm3": 8.9e+20, "valence_top_at": "zone-boundary point k = (0, 0, 0.5)", "distance_to_the_next_valence_band_of_its_spin_eV": 2.06, "distance_to_the_valence_top_of_the_other_spin_eV": 2.09}, "structure": {"cell": {"a": 7.428, "b": 11.282, "c": 9.377, "beta": 100.5}, "sites": [["Pa", "4i", 0.1395, 0, 0.7088], ["I", "2a", 0, 0, 0], ["Cl", "4i", 0.2145, 0, 0.4397], ["Cl", "4i", 0.4732, 0, 0.8127], ["Cl", "8j", 0.1266, 0.222, 0.7029]], "relaxed_in": "r²SCAN+rVV10", "starting_structure": "a calculated one from the Alexandria database"}, "ground_state": {"method": "r²SCAN+rVV10", "program": "dft", "energy_above_hull_meV_per_atom": 96, "magnetic_order": "ferromagnetic", "kind_of_order_is_decided_in_this_method": false}, "notes_on_the_results": {"notes": ["Spin–orbit coupling, which is left out, takes much of r²SCAN+rVV10's gap, so the real masses may be far from these, and even several times lighter.", "Electrons, whose edge lies at the zone-boundary point k = (0.5, 0.5, −0.5): 1.38 mₑ along c, 54 normal to the bc plane and 350 along b, with a harmonic mean of 4.03. Their density-of-states mass, that of one band with both spins which would hold as many carriers as all their valleys do, is 6.46 mₑ. At the edge's own wavevector, the next band of its spin lies 0.22 eV higher. Among the states within 0.1 eV of the edge, that vertical distance falls to about 0.12 eV. The other spin's edge lies about 0.42 eV higher.", "Holes, whose edge lies at the zone-boundary point k = (0, 0, 0.5): 9.73 mₑ at 4° from c, 35.9 at 4° from the normal to the bc plane and 37000 along b, with a harmonic mean of 23.0. Their density-of-states mass, that of one band with both spins which would hold as many carriers as all their valleys do, is 10.8 mₑ. At the edge's own wavevector, the next band of its spin lies 2.14 eV lower. Among the states within 0.1 eV of the edge, that vertical distance falls to about 2.06 eV. The other spin's edge lies about 2.09 eV lower.", "The gap of these bands, 0.43 eV, is well under HSE06's, 0.84, so their edges may be other states than the real ones, or have other shapes.", "The remaining notes are on the crystal's structure and ground state.", "The ground state's moments on protactinium are the spins alone, without the orbital moments that spin–orbit coupling brings. The real moments on protactinium, and their order, may be quite different, or they may vanish.", "The magnetic order is undecided, since the lowest states are too close to rank with confidence."], "on_the_method": {"known_error": "We have no test on magnets or on bands as narrow as its electrons' and holes', whose masses depend strongly on the functional, and whose real carriers often hop as small polarons."}}, "run_times": {"this_property": ["r²SCAN+rVV10 single point with band energies, 6 runs (11 atoms, 240 k-points, spin-polarised): from 25 s (bands at 1 k-point) to 99 s (bands at 320 k-points) on 16 vCPUs, summing to 5.5 min.", "BoltzTraP2, band interpolation and Boltzmann transport (11 atoms, 9 bands, 559 irreducible k-points): 6 s on 4 vCPUs (Intel Xeon).", "Together these used 89 vCPU-minutes."]}}